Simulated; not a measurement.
{"material": "amorphous SiO₂/largely crystalline HfO₂ with an oxide layer of 75% Ba and 25% Mg", "family": "dipole layers between amorphous silica and largely crystalline hafnia", "design": {"dopant": "Ba", "codopant": "Mg", "share": 25}, "added_cations_1e14_per_cm2": {"Ba": 5.44, "Mg": 1.81}, "method": "Learned potentials made this structure. NEP89 quenched the two films, and PET-MAD relaxed them, and then, with every mass set to 25 u, melted the middle of the stack at 5000 K, held it at 3200 K for 4.5 ps, cooled it to 1400 K in 9 ps and then to 100 K, and relaxed it. r²SCAN at 500 eV (PAW, Γ point, dipole correction) then relaxed it for up to 12 steps, towards 0.12 eV/Å. Atoms tagged 0 stayed where the potentials put them, and those tagged 2 moved as one body. The undoped stacks' and crystalline oxides' values were calculated beforehand in the DFT code, with the same PAW files. A threshold shift is the vacuum step of a blank, which is the same stack with a layer of HfO₂, less this stack's.", "check_against_measurements": "This method missed its check: for six elements, differences between mean shifts were 0.32 V off, where 0.25 was allowed and predicting no change gives 0.44. That supports a large change's direction, and not its size. The other quantities are unchecked. No measured shift was compared for Ba.", "limits": "There is no silicon channel, gate metal or fixed charge, and the layer was put at the interface by hand. The potentials have no explicit long-range electrostatics. PET-MAD's energies favour large dipoles more than r²SCAN's do, so it probably exaggerates differences between layers. The slab's free faces can set its gap. The melt's height is fixed by an assumed volume for each oxide, which the added thickness mostly repeats.", "note": "This is one small glass. Its step scatters from glass to glass by 0.6 to 1.2 V, depending on the layer, so only the mean of many is a prediction. A state's shares are as the DFT code divides it among the atoms, and another division would give other shares.", "zero_of_the_shifts": "The blank only adds HfO₂ to HfO₂, which should shift nothing, yet its vacuum step lies 0.26 ± 0.05 V from that of the stack with no layer, for an unknown cause. So the zero of these shifts is unsure by about that much, and those from the blank were mostly more negative than the measured ones.", "threshold_shift_of_all_cells_V": {"mean": -1.314, "standard_error": 0.082, "cells": 126, "mean_from_the_stack_with_no_layer": -1.048}, "r2SCAN": {"vacuum_step_hafnia_less_silica_eV": 0.42, "slab_gap_eV": 3.329, "highest_filled_state_shares": {"O": 0.94, "Si": 0.0, "Hf": 0.03, "Ba": 0.03, "Mg": 0.0}, "lowest_empty_state_shares": {"O": 0.7, "Si": 0.23, "Hf": 0.01, "Ba": 0.04, "Mg": 0.03}, "threshold_shift_V": -2.344, "largest_force_left_eV_per_angstrom": 0.089, "dopants": {"Ba": {"effective_coordination_number": 5.65, "oxygen_bond_angstrom": 2.708, "share_of_its_oxygens_on_Si": 0.55, "share_of_its_oxygens_on_Hf": 0.48}, "Mg": {"effective_coordination_number": 3.68, "oxygen_bond_angstrom": 2.006, "share_of_its_oxygens_on_Si": 0.62, "share_of_its_oxygens_on_Hf": 0.38}}, "Si_O_Si_bridges": 44, "oxygens_on_one_Si": 8, "O_O_bonds": 0}, "structure_from_the_learned_potentials": {"cell_angstrom": [10.5, 10.5, 29.0], "elements": "O O O O O Si O Si O O O O Si O Si O Si O Si O O O O Si O Si Si Si O Si O O O Si O Si Si O Si Si O O Si O O Si O Si O O O O O O O Si Si O O O O Si O O O O O O Si O O Si O O O O Hf O Hf Hf Hf Hf O O O O O O O Hf O O O O O O Hf O Hf Hf O O O O O O Hf O O O O Hf O Hf O O O Hf O Hf O O O O Hf O O O O O Hf Hf Hf O O Hf Hf O O Hf O Hf Hf Hf Ba Ba O O Mg Ba Ba O Ba O O O O Ba Mg O", "tags": "1110100010101001100111111110100100011111110100100011001110100000010000101121112222212122212111212212111121221121212122222211221222121111121121121111111111111111", "positions_angstrom": [[4.078, 1.7, 10.382], [2.289, 7.661, 9.696], [4.883, 5.043, 12.238], [7.817, 4.798, 7.91], [6.715, 3.418, 11.332], [1.522, 1.25, 6.159], [5.402, 3.393, 7.653], [4.64, 0.647, 6.29], [5.404, 10.39, 15.365], [2.52, 8.545, 5.339], [4.062, 4.643, 9.714], [1.077, 5.396, 6.64], [4.446, 0.465, 9.4], [9.558, 6.74, 7.871], [8.636, 4.002, 6.754], [9.065, 1.55, 9.35], [2.884, 7.504, 11.171], [3.071, 0.876, 6.045], [10.462, 2.067, 8.512], [4.477, 7.744, 11.09], [2.269, 8.566, 12.185], [7.775, 6.95, 9.693], [4.337, 2.008, 13.119], [6.455, 4.555, 12.4], [9.33, 2.421, 11.856], [9.546, 9.385, 12.53], [5.42, 8.996, 11.476], [1.106, 8.886, 6.056], [7.49, 5.888, 12.15], [4.436, 5.568, 5.658], [0.708, 10.421, 5.596], [0.728, 2.095, 9.999], [4.964, 9.688, 5.657], [10.241, 6.297, 6.452], [1.336, 2.779, 5.554], [4.401, 9.491, 14.508], [3.615, 4.726, 11.273], [4.344, 7.958, 14.924], [3.372, 1.915, 11.874], [9.959, 1.398, 10.818], [2.575, 5.965, 11.582], [9.322, 4.91, 9.963], [2.011, 4.146, 6.186], [9.874, 10.34, 11.233], [1.316, 8.785, 7.683], [4.153, 4.334, 8.138], [2.837, 10.031, 14.362], [5.995, 3.208, 6.129], [0.04, 7.7, 5.674], [4.352, 5.691, 7.279], [9.329, 7.818, 11.912], [8.377, 9.738, 13.535], [7.597, 3.036, 6.023], [9.241, 5.176, 5.784], [3.044, 10.15, 9.308], [1.958, 9.926, 13.017], [7.914, 7.21, 11.276], [9.753, 3.099, 7.495], [6.888, 8.384, 11.663], [5.626, 4.54, 5.264], [3.855, 8.33, 7.578], [4.02, 8.399, 5.948], [4.667, 7.1, 5.212], [5.421, 1.825, 5.525], [1.115, 1.322, 7.704], [5.503, 10.072, 10.271], [2.792, 3.655, 7.539], [5.012, 0.698, 7.874], [2.661, 8.774, 8.6], [3.067, 4.83, 5.144], [2.72, 3.442, 11.715], [8.626, 5.834, 8.84], [5.98, 5.561, 16.11], [0.281, 2.65, 19.074], [2.264, 2.037, 23.855], [5.812, 10.421, 20.16], [3.98, 9.726, 19.494], [2.27, 8.563, 19.233], [7.514, 8.434, 23.428], [2.262, 5.848, 22.332], [0.513, 8.435, 23.43], [0.514, 3.184, 23.43], [7.514, 6.961, 22.04], [9.266, 0.268, 20.211], [0.513, 9.686, 21.846], [9.58, 8.334, 19.492], [0.514, 1.713, 22.04], [5.764, 7.289, 23.854], [0.514, 4.436, 21.847], [5.955, 6.758, 17.928], [9.261, 9.728, 23.801], [8.175, 2.647, 19.66], [2.219, 5.666, 20.246], [9.104, 2.634, 16.727], [9.262, 2.037, 23.854], [1.703, 2.547, 16.575], [4.014, 8.434, 23.431], [7.512, 1.712, 22.04], [7.384, 4.111, 16.061], [5.763, 5.848, 22.332], [2.594, 3.341, 19.228], [7.657, 0.136, 17.975], [4.148, 5.677, 17.972], [7.697, 7.556, 16.805], [2.263, 7.288, 23.856], [4.862, 8.43, 18.207], [5.762, 0.599, 22.329], [9.263, 7.287, 23.855], [7.284, 7.619, 19.236], [0.437, 0.254, 18.077], [4.011, 4.434, 21.849], [0.63, 9.539, 19.725], [7.513, 9.685, 21.844], [0.226, 3.977, 16.295], [4.011, 9.684, 21.847], [6.708, 4.133, 13.925], [2.261, 9.729, 23.804], [2.262, 0.599, 22.33], [0.514, 6.962, 22.041], [9.263, 0.599, 22.329], [5.763, 2.038, 23.855], [5.762, 4.48, 23.806], [6.255, 2.496, 16.161], [9.33, 5.49, 20.112], [7.513, 3.184, 23.43], [4.013, 1.712, 22.041], [5.566, 3.371, 19.315], [4.013, 6.96, 22.044], [7.511, 4.435, 21.847], [2.26, 4.479, 23.807], [7.254, 4.311, 19.766], [9.264, 5.848, 22.331], [7.609, 9.504, 19.715], [10.429, 7.755, 16.986], [5.752, 5.806, 20.174], [2.061, 1.667, 18.33], [4.062, 4.633, 19.646], [9.263, 4.477, 23.803], [2.24, 0.481, 20.181], [9.166, 1.573, 18.47], [5.764, 9.73, 23.803], [0.655, 4.504, 19.734], [9.124, 6.858, 18.162], [4.013, 3.183, 23.431], [2.439, 7.316, 16.914], [6.783, 7.321, 14.507], [3.873, 0.66, 18.046], [7.686, 5.119, 17.954], [8.277, 3.321, 10.314], [9.424, 9.686, 16.025], [0.021, 4.807, 12.823], [9.146, 4.71, 15.163], [3.887, 3.724, 15.302], [0.265, 5.251, 17.852], [5.012, 9.638, 12.9], [0.409, 9.626, 13.447], [1.428, 4.723, 14.917], [6.766, 1.42, 13.545], [5.76, 0.81, 17.113], [2.179, 0.773, 12.115]]}, "structure_after_r2SCAN": {"cell_angstrom": [10.5, 10.5, 29.0], "elements": "O O O O O Si O Si O O O O Si O Si O Si O Si O O O O Si O Si Si Si O Si O O O Si O Si Si O Si Si O O Si O O Si O Si O O O O O O O Si Si O O O O Si O O O O O O Si O O Si O O O O Hf O Hf Hf Hf Hf O O O O O O O Hf O O O O O O Hf O Hf Hf O O O O O O Hf O O O O Hf O Hf O O O Hf O Hf O O O O Hf O O O O O Hf Hf Hf O O Hf Hf O O Hf O Hf Hf Hf Ba Ba O O Mg Ba Ba O Ba O O O O Ba Mg O", "tags": "1110100010101001100111111110100100011111110100100011001110100000010000101121112222212122212111212212111121221121212122222211221222121111121121121111111111111111", "positions_angstrom": [[4.079, 1.723, 10.336], [2.321, 7.643, 9.678], [4.93, 5.05, 12.23], [7.817, 4.798, 7.91], [6.699, 3.501, 11.147], [1.522, 1.25, 6.159], [5.402, 3.393, 7.653], [4.64, 0.647, 6.29], [5.547, 10.346, 15.25], [2.52, 8.545, 5.339], [4.074, 4.659, 9.703], [1.077, 5.396, 6.64], [4.443, 0.473, 9.39], [9.558, 6.74, 7.871], [8.636, 4.002, 6.754], [9.087, 1.506, 9.313], [2.978, 7.509, 11.135], [3.071, 0.876, 6.045], [10.462, 2.067, 8.512], [4.569, 7.735, 10.996], [2.398, 8.608, 12.118], [7.766, 6.957, 9.641], [4.428, 2.029, 13.048], [6.513, 4.57, 12.296], [9.29, 2.369, 11.819], [9.643, 9.363, 12.439], [5.483, 9.008, 11.402], [1.106, 8.886, 6.056], [7.504, 5.93, 12.073], [4.436, 5.568, 5.658], [0.708, 10.421, 5.596], [0.716, 2.163, 9.989], [4.964, 9.688, 5.657], [10.241, 6.297, 6.452], [1.336, 2.779, 5.554], [4.493, 9.488, 14.418], [3.66, 4.733, 11.276], [4.43, 7.94, 14.761], [3.419, 1.939, 11.851], [9.975, 1.383, 10.79], [2.644, 5.987, 11.571], [9.354, 4.914, 9.937], [2.011, 4.146, 6.186], [9.979, 10.314, 11.143], [1.316, 8.785, 7.683], [4.153, 4.334, 8.138], [2.928, 10.044, 14.316], [5.995, 3.208, 6.129], [0.04, 7.7, 5.674], [4.352, 5.691, 7.279], [9.4, 7.806, 11.812], [8.469, 9.731, 13.422], [7.597, 3.036, 6.023], [9.241, 5.176, 5.784], [3.042, 10.153, 9.298], [2.052, 9.941, 12.971], [7.955, 7.237, 11.214], [9.753, 3.099, 7.495], [6.969, 8.447, 11.576], [5.626, 4.54, 5.264], [3.855, 8.33, 7.578], [4.02, 8.399, 5.948], [4.667, 7.1, 5.212], [5.421, 1.825, 5.525], [1.115, 1.322, 7.704], [5.533, 10.085, 10.2], [2.792, 3.655, 7.539], [5.012, 0.698, 7.874], [2.661, 8.774, 8.6], [3.067, 4.83, 5.144], [2.753, 3.455, 11.688], [8.626, 5.834, 8.84], [6.21, 5.542, 15.928], [0.539, 2.593, 18.849], [2.509, 2.003, 23.605], [6.047, 10.398, 19.899], [4.204, 9.709, 19.281], [2.496, 8.536, 19.037], [7.759, 8.401, 23.178], [2.507, 5.814, 22.083], [0.758, 8.402, 23.181], [0.759, 3.15, 23.18], [7.759, 6.928, 21.79], [9.51, 0.245, 19.963], [0.758, 9.652, 21.596], [9.809, 8.33, 19.227], [0.759, 1.679, 21.79], [6.01, 7.256, 23.604], [0.759, 4.402, 21.598], [6.162, 6.727, 17.779], [9.506, 9.695, 23.551], [8.457, 2.633, 19.44], [2.466, 5.61, 19.993], [9.326, 2.602, 16.494], [9.508, 2.003, 23.604], [1.898, 2.495, 16.309], [4.259, 8.4, 23.181], [7.758, 1.678, 21.79], [7.61, 4.088, 15.862], [6.008, 5.814, 22.082], [2.841, 3.316, 18.891], [7.891, 0.123, 17.751], [4.374, 5.608, 17.737], [7.914, 7.54, 16.629], [2.508, 7.254, 23.606], [5.065, 8.38, 18.0], [6.007, 0.565, 22.08], [9.508, 7.254, 23.606], [7.516, 7.592, 19.047], [0.665, 0.209, 17.82], [4.256, 4.4, 21.599], [0.859, 9.519, 19.497], [7.758, 9.651, 21.594], [0.449, 3.937, 16.07], [4.256, 9.65, 21.597], [6.857, 4.084, 13.77], [2.506, 9.696, 23.554], [2.508, 0.565, 22.081], [0.759, 6.929, 21.791], [9.508, 0.566, 22.079], [6.008, 2.005, 23.605], [6.008, 4.446, 23.556], [6.481, 2.464, 15.962], [9.584, 5.472, 19.863], [7.758, 3.15, 23.181], [4.258, 1.678, 21.791], [5.82, 3.317, 19.083], [4.258, 6.927, 21.794], [7.756, 4.401, 21.597], [2.505, 4.445, 23.557], [7.498, 4.265, 19.534], [9.509, 5.815, 22.081], [7.85, 9.478, 19.49], [10.639, 7.678, 16.74], [5.983, 5.773, 19.897], [2.283, 1.614, 18.063], [4.294, 4.564, 19.413], [9.508, 4.444, 23.554], [2.472, 0.463, 19.925], [9.41, 1.544, 18.245], [6.009, 9.696, 23.553], [0.901, 4.453, 19.494], [9.349, 6.81, 17.955], [4.258, 3.15, 23.182], [2.633, 7.246, 16.765], [6.897, 7.395, 14.411], [4.098, 0.622, 17.818], [7.953, 5.074, 17.724], [8.314, 3.308, 10.277], [9.596, 9.632, 15.881], [0.146, 4.863, 12.69], [9.351, 4.665, 14.93], [4.1, 3.788, 15.232], [0.51, 5.199, 17.616], [5.046, 9.666, 12.797], [0.503, 9.586, 13.36], [1.628, 4.738, 14.71], [6.86, 1.4, 13.477], [5.99, 0.814, 16.982], [2.221, 0.808, 12.093]]}, "run_times": ["melt and quench of 2 cells with the learned potential PET-MAD, 64 runs (160 atoms): 1,938 to 5,224 s each on 4 vCPUs (AMD EPYC, Intel Xeon).", "r²SCAN relaxation, 127 runs (160 atoms): 118 to 1,087 s each on 16 vCPUs (AMD EPYC, Intel Xeon).", "HSE06 single point, 4 runs (160 atoms): 480 to 941 s each on 16 vCPUs (AMD EPYC, Intel Xeon)."]}